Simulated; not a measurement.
{"formula": "CuFeCrS4", "space_group": "P4_122", "property": "magnetic ground state among collinear orders", "method": {"name": "r²SCAN", "program": "dft", "known_error": "On metals of V to Ni other than oxides and halides in our tests, it told rightly whether a magnet has a net moment or is an antiferromagnet in 82 of 96, made strong magnets' net moments 14% too large on average, and gave moments to 13 of 22 that have no magnetic order. Its competing phases and elements may have used any of our builds. Put on one zero, their energies agreed within 0.13 meV per atom in nine of ten, but about one magnetic run in fifty ended in another state."}, "notes": ["The moments are spins alone, and a site's is that within a sphere whose radius is about 0.4 of its atom's shortest bond.", "A label such as S1 counts that element's sites, in the structure's order.", "Plain r²SCAN's moments in the antiferromagnetic metals that we tested were about right where the measured ones are large, but 1 to 2 μB too high where those are about 2 μB or less. Plain r²SCAN also gives moments, small or large, to many metals that have no magnetic order."], "caution": "Some of these results are doubtful; see the notes after them.", "structure": {"cell": {"a": 6.877, "c": 9.713}, "sites": [["Cu", "4c", 0.2441, 0.2441, 0.375], ["Fe", "4a", 0, 0.2523, 0], ["Cr", "4b", 0.5, 0.2504, 0], ["S", "8d", 0.0177, 0.2427, 0.7621], ["S", "8d", 0.2436, 0.4839, 0.9958]], "relaxed_in": "r²SCAN", "starting_structure": "a calculated one from the Open Quantum Materials Database"}, "values": {"magnetic_order": "antiferromagnetic", "kind_of_order_is_decided_in_this_method": true, "net_moment_μB_per_formula_unit": 0.0, "site_moments_μB": {"Fe": [2.01, -2.01], "Cr": [2.64, -2.64], "S1": [0.07, -0.07, 0.01, -0.01], "S2": [0.06, -0.06, 0.0]}, "list_of_orders": [{"order": "the ground state's order (spins opposed in half of the Fe–Fe pairs at 3.42 Å, 1/4 of the Cr–Fe pairs at 3.44 Å, half of the Cr–Cr pairs at 3.46 Å, half of the Cr–Fe pairs at 5.94 Å, all of the Fe–Fe pairs at 5.94 Å and 2/3 at 5.97 Å)", "energy_meV_per_magnetic_atom": -8.1}, {"order": "spins opposed in half of the Fe–Fe pairs at 3.42 Å, 1/4 of the Cr–Fe pairs at 3.44 Å, half of the Cr–Cr pairs at 3.46 Å, all of the Cr–Fe pairs at 5.94 Å, all of the Fe–Fe pairs at 5.94 Å and 1/3 at 5.97 Å", "energy_meV_per_magnetic_atom": -7.0}, {"order": "spins opposed in half of the Fe–Fe pairs at 3.42 Å, 3/8 of the Cr–Fe pairs at 3.44 Å, half of the Cr–Cr pairs at 3.46 Å, half of the Cr–Fe pairs at 5.94 Å, all of the Fe–Fe pairs at 5.94 Å and 2/3 at 5.97 Å", "energy_meV_per_magnetic_atom": -2.2}, {"order": "spins opposed in all of the Fe–Fe pairs at 3.42 Å, half of the Cr–Fe pairs at 3.44 Å, all of the Cr–Cr pairs at 3.46 Å, half of the Cr–Fe pairs at 5.94 Å, none of the Fe–Fe pairs at 5.94 Å and 1/3 at 5.97 Å", "energy_meV_per_magnetic_atom": -1.0}, {"order": "parallel spins", "energy_meV_per_magnetic_atom": 0}, {"order": "Cr opposed to Fe (spins opposed in none of the Fe–Fe pairs at 3.42 Å, all of the Cr–Fe pairs at 3.44 Å, none of the Cr–Cr pairs at 3.46 Å, all of the Cr–Fe pairs at 5.94 Å, none of the Fe–Fe pairs at 5.94 Å and none at 5.97 Å)", "energy_meV_per_magnetic_atom": 19.1}]}, "ground_state": {"method": "r²SCAN", "program": "dft", "energy_above_hull_meV_per_atom": 42}, "notes_on_the_results": {"notes": ["By their coarse meshes of k-points, the list's energies can be several meV off.", "Spins are opposed in half of the Cr–Cr pairs at 3.43 Å and in 1/4 of the Cr–Fe pairs at 3.43 Å. The spins form (001) layers 2.4 Å apart, two up and two down.", "This is the lowest state found from 43 collinear starts. The list's distances and energies, per Fe or Cr atom, are from rougher runs with fewer k-points, on the structure relaxed from parallel spins. With the two compared states relaxed and with the full k-points, this state lies 12.9 meV per Fe or Cr atom below parallel spins. The list leaves out further states, from −1.7 up.", "In its magnetic order, a distortion shifts atoms by up to 0.03 Å, which is averaged out in the structure that is given.", "The ground state's bands, in r²SCAN, touch or overlap only slightly, and that functional can close a real gap."]}}